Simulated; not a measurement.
{"formula": "Nb2WCo9", "space_group": "P4/mmm", "property": "relaxed structure and formation energy", "method": {"name": "r²SCAN", "program": "dft", "known_error": "On magnetic metals in our tests, it missed measured formation enthalpies by 0.08 eV per atom and volumes by 2% on average. Its competing phases and elements may have used any of our builds. Put on one zero, their energies agreed within 0.13 meV per atom in nine of ten, but about one magnetic run in fifty ended in another state."}, "notes": ["A learned potential took the relaxation's first steps, and DFT finished it. No distortion of lower symmetry was looked for, except any that an order of spins or orbitals brings, so the crystal may be unstable against one.", "The values with spin–orbit coupling rest on a further run, with no atom moved and the spins started along c. All the others leave it out.", "The hull is built from a list of measured and predicted phases of these elements, in the same method. Most of those were relaxed by a learned potential and then loosely by DFT, which in a few left the potential's cell as it was.", "In our tests the cohesive energies of 22 transition metals missed by 0.4 eV per atom on average, and a compound carries its elements' errors in proportion.", "The states at the Fermi level are averaged over about 0.1 eV.", "A label such as Co1 counts that element's sites, in the structure's order.", "The formation energy is relative to bcc Nb, bcc W and ferromagnetic fcc Co (lower in r²SCAN than its usual form).", "Our list of phases has no other structure of this formula, so none was compared.", "r²SCAN puts the magnetic metals Cr, Fe and Co too low in energy beside many of their compounds, so one that has been made can seem unstable, most of all where that element is among its competing phases. In our tests, the formation energies of CoSb, Co₂P, Zr₂Co, HfCo₂, FeGe, FeSi and Cr₃Si lay about 0.1 to 0.2 eV per atom above measured ones, but those of Pt's alloys with Cr or Fe (CrPt₃, FePt, FePt₃ and Fe₃Pt) lay about as far below.", "r²SCAN can give a metal moments that are too large, or that the real one lacks, and can choose the wrong order."], "structure": {"cell": {"a": 3.603, "c": 10.797}, "sites": [["Nb", "2g", 0, 0, 0.3323], ["W", "1a", 0, 0, 0], ["Co", "1c", 0.5, 0.5, 0], ["Co", "2e", 0, 0.5, 0.5], ["Co", "2h", 0.5, 0.5, 0.3306], ["Co", "4i", 0, 0.5, 0.1613]], "relaxed_in": "r²SCAN", "before_relaxation": {"source": "a calculated one from the Alexandria database", "space_group": "P4/mmm", "cell": {"a": 3.63, "c": 10.892}, "sites": [["Nb", "2g", 0, 0, 0.333], ["W", "1a", 0, 0, 0], ["Co", "1c", 0.5, 0.5, 0], ["Co", "2e", 0, 0.5, 0.5], ["Co", "2h", 0.5, 0.5, 0.3307], ["Co", "4i", 0, 0.5, 0.1612]]}}, "values": {"formation_energy_eV_per_atom": 0.039, "energy_above_hull_meV_per_atom": 82, "cohesive_energy_eV_per_atom": 5.24, "band_gap_eV": 0.0, "states_at_fermi_level_per_eV_per_atom": 0.45, "unenhanced_sommerfeld_coefficient_mJ_per_K2_per_mol_of_atoms": 1.07, "density_g_per_cm3": 10.66, "volume_Å3_per_atom": 11.68, "magnetic_order": "ferromagnetic", "kind_of_order_is_decided_in_this_method": true, "net_moment_μB_per_formula_unit": 4.45, "formation_energy_with_spin_orbit_eV_per_atom": 0.039, "band_gap_with_spin_orbit_eV": 0.0, "states_at_fermi_level_with_spin_orbit_per_eV_per_atom": 0.46, "dimensions_of_bonding": 3, "is_polar": false, "nearest_neighbours_Å": {"Co–Co": 2.51, "W–Co": 2.51, "Nb–Co": 2.55}, "neighbours": {"Nb": "12 Co (8 at 2.55 and 4 at 2.58 Å) [cuboctahedron]", "W": "12 Co (8 at 2.51 and 4 at 2.55 Å) [cuboctahedron]", "Co1": "8 Co at 2.51 Å and 4 W at 2.55 Å [cuboctahedron]", "Co2": "8 Co (4 at 2.55 and 4 at 2.57 Å) and 4 Nb at 2.55 Å [cuboctahedron]", "Co3": "4 Nb at 2.55 Å and 8 Co at 2.57 Å [cuboctahedron]", "Co4": "2 W at 2.51 Å, 8 Co (2 at 2.51, 4 at 2.55 and 2 at 2.57 Å) and 2 Nb at 2.58 Å [cuboctahedron]"}, "shortest_distances_of_other_pairs_Å": {"Nb–W": 3.59, "Nb–Nb": 3.6, "W–W": 3.6}, "lowest_mixture_of_other_formulas": [{"formula": "Co", "share_of_atoms": 0.6}, {"formula": "NbCo", "space_group": "Pm-3m", "share_of_atoms": 0.3, "formation_energy_eV_per_atom": -0.127, "structure_is_from": "the Materials Project"}, {"formula": "NbW5", "space_group": "Cmmm", "share_of_atoms": 0.1, "formation_energy_eV_per_atom": -0.05, "structure_is_from": "Alexandria"}], "energy_above_that_mixture_meV_per_atom": 82}, "run_times": {"relaxation_and_ground_state": ["The learned potential PET-OMat, first guess at the structure, which DFT may not use (12 atoms): 9 s on 4 vCPUs (AMD EPYC).", "r²SCAN single point, 2 runs (12 atoms, spin-polarised): 77 s (100 k-points) and 1.8 min (324 k-points, light settings) on 4 vCPUs (Intel Xeon).", "r²SCAN single point, 8 runs (24 atoms, spin-polarised, light settings): from 3.1 min to 49 min (both of those: 200 k-points) on 16 vCPUs (Intel Xeon), summing to 1.7 h.", "r²SCAN relaxation, 3 runs (spin-polarised): from 17 s (12 atoms, 256 k-points, 5 steps) to 2.8 min (24 atoms, 392 k-points, 5 steps) on 16 vCPUs (Intel Xeon), summing to 4.6 min.", "r²SCAN single point, 18 runs (12 atoms, light settings): from 13 s (324 k-points) to 82 s (324 k-points, spin-polarised) on 4 vCPUs (Intel Xeon), summing to 14 min.", "r²SCAN single point, 13 runs (spin-polarised): from 19 s (12 atoms, 324 k-points, light settings) to 15 min (24 atoms, 200 k-points, light settings) on 16 vCPUs (Intel Xeon), summing to 62 min.", "r²SCAN single point, with its SCF unconverged, 2 runs (24 atoms, 200 k-points, spin-polarised, light settings): 5.2 to 14 min each on 16 vCPUs (Intel Xeon).", "r²SCAN single point with band energies (12 atoms, 784 k-points, bands at 170 k-points, spin-polarised): 45 s on 16 vCPUs (Intel Xeon).", "r²SCAN single point with density of states (12 atoms, 128 k-points, 1,024-point k-mesh for the density of states, spin-polarised): 23 s on 16 vCPUs (Intel Xeon).", "r²SCAN+SOC single point with density of states (12 atoms, 128 k-points, 1,024-point k-mesh for the density of states): 49 s on 16 vCPUs (Intel Xeon).", "Together these used 52 vCPU-hours."]}}